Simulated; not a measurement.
{"material": "amorphous Al₇₇P₁₅La₈ oxide", "family": "silicate glasses and oxynitrides", "design": {"base": "Al", "second": "P", "second_percent": 15, "third": "La", "third_percent": 8, "fourth": null, "fourth_percent": 0, "nitrogen": 0}, "nominal_atomic_percent": {"Al": 29.06, "La": 3.02, "O": 62.26, "P": 5.66}, "method": "One cell of this glass, which learned potentials quenched from the melt and DFT then relaxed. One cell's values scatter about the glass's. Springs kept the hot anions from pairing. So fast a quench leaves more disorder than a real glass has, and the composition may really crystallise or unmix. VASP then calculated the cells in r²SCAN+rVV10 at one k-point, without spin. A cell counts as relaxed if no force is over 0.15 eV/Å. A learned potential proposes how the ions follow a strain or a field, and directions in which it slides are pinned. That can leave one cell's modulus a fifth too high. The moduli are Voigt's averages, an upper bound. Neighbours are counted within 1.32 times the cation's usual distance to its three nearest anions, and their means are over the cations. The mean bond length averages each kind of bond's median. The formation energy is from the elements' crystals and molecules, whose runs had their own cutoff and k-meshes, with no correction. The electrons' responses are plain r²SCAN's. The spectrum is of independent electrons on a finer mesh, with the empty bands raised by HSE06's shift. Tauc's line is fitted where α is 30,000 to 200,000 per cm, and no gap is given where it ends well below the cells' lowest transitions. The index is at 633 nm, from ε∞ in a finite field, with that spectrum's dispersion.", "check_against_measurements": {"summary": "Against measurements on dense films and bulk glasses of oxides and oxynitrides, this method's mean error, and its root-mean-square error in a change, were: density 1% low and 5% (45 cases); Young's modulus 18% low and 21% (29 cases); index 1% high and 3% (34 cases); dielectric constant κ 3% low and 37% (76 cases); Tauc gap 13% low and 23% (31 cases, and 1 with no value). Over amorphous materials of all sorts, they were 1% high and 2% for 50 bond lengths, and 1% high and 13% for 53 coordination numbers. No formation energy or thermal conductivity was compared.", "properties": {"density": {"bar": "met", "least_change_taken_as_resolved": "12%"}, "Young's modulus": {"bar": "missed, with an error in a change of 21% (23% among films), against a bar of 11% and 64% for predicting no change", "least_change_taken_as_resolved": "26%"}, "refractive index": {"bar": "missed, with an error in a change of 4.1% among films, against a bar of 3.5% and 19% for predicting no change", "least_change_taken_as_resolved": "7%"}, "dielectric constant κ": {"bar": "missed, with an error in a change of 37% (45% among films), against a bar of 15% and 90% for predicting no change", "least_change_taken_as_resolved": "57%"}, "Tauc gap": {"bar": "missed, with an error in a change of 23%, against a bar of 9% and 39% for predicting no change", "least_change_taken_as_resolved": "26%"}, "mean bond length": {"bar": "missed, with an error in a change of 2.7% among films, against a bar of 2% and 22% for predicting no change", "least_change_taken_as_resolved": "4%"}, "mean coordination number": {"bar": "missed, with an error in a change of 13% (15% among films), against a bar of 10% and 69% for predicting no change", "least_change_taken_as_resolved": "17%"}}}, "atoms_in_the_cell": {"Al": 29, "La": 3, "O": 63, "P": 6}, "density_g_per_cm3": 3.35, "youngs_modulus_gpa": 117.722, "mean_coordination": 4.684, "mean_bond_length_angstrom": 1.86, "formation_energy_ev_per_atom": -3.125, "static_dielectric_constant": 8.85, "refractive_index": 1.668, "tauc_gap_ev": 6.309, "bulk_modulus_gpa": 82.103, "shear_modulus_gpa": 46.677, "electronic_dielectric_constant": 2.748, "hse06_gap_between_levels_at_gamma_ev": 5.616, "failures": [], "structure_from_the_learned_potential": {"cubic_cell_side_angstrom": 10.58, "positions_angstrom": {"Al": [[8.05, 7.907, 1.344], [0.98, 6.089, 4.493], [0.582, 3.601, 5.608], [3.231, 7.976, 2.082], [5.769, 3.012, 4.98], [9.689, 10.38, 1.565], [2.018, 8.23, 7.497], [2.883, 3.005, 3.635], [2.348, 0.11, 2.298], [3.334, 2.784, 6.68], [0.516, 1.898, 7.659], [0.499, 0.967, 3.795], [9.758, 9.474, 6.921], [8.592, 2.067, 3.775], [8.17, 2.629, 6.745], [9.648, 9.07, 3.995], [9.413, 5.754, 0.064], [6.988, 0.66, 0.024], [0.012, 3.734, 2.447], [9.142, 6.33, 3.405], [2.096, 9.048, 4.878], [9.127, 9.078, 9.741], [10.219, 6.296, 7.333], [3.537, 5.555, 8.652], [5.671, 1.038, 7.636], [3.057, 1.777, 9.294], [2.038, 5.119, 1.225], [0.848, 4.2, 9.567], [7.294, 10.531, 5.288]], "La": [[6.395, 8.172, 7.598], [6.727, 4.227, 2.256], [4.06, 5.923, 5.384]], "O": [[2.668, 9.42, 6.456], [9.125, 0.431, 3.208], [2.726, 9.274, 3.264], [5.551, 4.615, 4.231], [4.076, 7.756, 0.494], [10.543, 0.271, 7.614], [8.123, 9.886, 0.487], [9.117, 7.486, 10.384], [8.492, 6.448, 6.922], [0.515, 9.954, 4.636], [3.839, 0.563, 1.499], [0.355, 5.344, 6.067], [10.123, 2.902, 9.536], [6.102, 0.357, 9.192], [2.187, 7.273, 4.918], [7.828, 2.735, 8.496], [0.248, 4.8, 0.734], [5.06, 6.388, 9.253], [6.268, 2.352, 6.584], [6.568, 7.638, 0.214], [2.094, 4.404, 4.611], [6.218, 10.26, 6.654], [3.975, 1.552, 7.825], [4.013, 2.509, 10.543], [9.544, 8.73, 2.208], [8.522, 6.147, 1.751], [8.329, 1.795, 0.109], [7.933, 4.147, 5.896], [4.328, 2.901, 2.409], [10.185, 7.406, 4.303], [8.916, 3.186, 2.371], [7.807, 6.038, 4.506], [0.639, 0.612, 1.987], [1.761, 8.547, 9.229], [6.219, 10.024, 3.923], [2.065, 9.241, 1.011], [7.261, 8.04, 2.989], [8.632, 9.32, 5.479], [3.736, 4.339, 7.399], [10.393, 5.549, 8.934], [2.377, 6.454, 2.239], [5.263, 5.591, 1.028], [5.878, 7.915, 5.194], [9.948, 2.98, 6.87], [6.851, 2.378, 3.766], [2.449, 5.059, 10.027], [2.195, 0.361, 9.801], [6.227, 5.866, 6.602], [8.243, 4.352, 10.365], [3.028, 6.828, 7.582], [10.569, 9.908, 10.39], [0.231, 7.983, 7.166], [4.042, 2.684, 5.077], [1.67, 2.359, 6.329], [1.722, 2.785, 8.799], [10.454, 5.175, 3.414], [10.471, 2.605, 4.17], [1.815, 3.587, 2.156], [4.814, 7.939, 3.012], [2.249, 1.328, 3.652], [8.493, 9.127, 8.165], [8.372, 1.356, 5.496], [6.03, 1.644, 1.151]], "P": [[1.549, 9.643, 10.217], [5.247, 6.836, 0.169], [8.622, 2.978, 9.766], [7.585, 5.615, 5.962], [6.007, 8.496, 3.778], [4.521, 1.892, 1.279]]}}, "structure_relaxed_by_dft": {"cubic_cell_side_angstrom": 10.586, "positions_angstrom": {"Al": [[8.051, 7.907, 1.342], [0.964, 6.095, 4.508], [0.584, 3.598, 5.613], [3.232, 8.003, 2.066], [5.767, 2.998, 4.978], [9.698, 10.379, 1.571], [2.015, 8.233, 7.507], [2.885, 3.014, 3.628], [2.352, 0.113, 2.303], [3.336, 2.781, 6.68], [0.51, 1.897, 7.666], [0.499, 0.969, 3.798], [9.764, 9.475, 6.929], [8.599, 2.064, 3.774], [8.173, 2.631, 6.746], [9.661, 9.075, 4.005], [9.414, 5.755, 0.062], [6.991, 0.654, 0.026], [0.013, 3.743, 2.447], [9.14, 6.34, 3.406], [2.105, 9.053, 4.88], [9.143, 9.081, 9.752], [10.219, 6.298, 7.34], [3.543, 5.554, 8.657], [5.669, 1.029, 7.643], [3.053, 1.775, 9.296], [2.03, 5.134, 1.215], [0.845, 4.198, 9.569], [7.302, 10.536, 5.292]], "La": [[6.423, 8.169, 7.609], [6.736, 4.226, 2.257], [4.058, 5.914, 5.389]], "O": [[2.663, 9.429, 6.466], [9.148, 0.427, 3.221], [2.73, 9.286, 3.27], [5.553, 4.607, 4.238], [4.103, 7.799, 0.485], [10.54, 0.268, 7.627], [8.134, 9.893, 0.491], [9.13, 7.487, 10.399], [8.496, 6.449, 6.92], [0.526, 9.958, 4.636], [3.842, 0.568, 1.507], [0.351, 5.341, 6.075], [10.127, 2.9, 9.545], [6.097, 0.348, 9.2], [2.182, 7.276, 4.916], [7.84, 2.726, 8.496], [0.243, 4.804, 0.733], [5.06, 6.395, 9.266], [6.267, 2.339, 6.582], [6.584, 7.65, 0.195], [2.091, 4.398, 4.618], [6.226, 10.259, 6.657], [3.975, 1.55, 7.826], [4.009, 2.501, 10.55], [9.542, 8.73, 2.219], [8.523, 6.141, 1.751], [8.324, 1.8, 0.106], [7.92, 4.15, 5.912], [4.329, 2.903, 2.406], [10.182, 7.409, 4.317], [8.927, 3.18, 2.371], [7.813, 6.033, 4.51], [0.642, 0.607, 1.989], [1.758, 8.556, 9.236], [6.238, 10.025, 3.924], [2.081, 9.255, 1.01], [7.255, 8.028, 2.983], [8.642, 9.33, 5.488], [3.735, 4.336, 7.401], [10.393, 5.545, 8.934], [2.368, 6.486, 2.201], [5.275, 5.629, 1.047], [5.876, 7.915, 5.186], [9.951, 2.98, 6.871], [6.858, 2.376, 3.765], [2.448, 5.057, 10.025], [2.193, 0.361, 9.805], [6.23, 5.881, 6.605], [8.245, 4.351, 10.361], [3.027, 6.831, 7.593], [10.584, 9.902, 10.412], [0.229, 7.984, 7.17], [4.039, 2.679, 5.074], [1.67, 2.358, 6.34], [1.718, 2.787, 8.805], [10.456, 5.182, 3.418], [10.476, 2.608, 4.175], [1.817, 3.605, 2.16], [4.814, 7.981, 2.996], [2.247, 1.341, 3.646], [8.507, 9.117, 8.175], [8.375, 1.359, 5.496], [6.03, 1.651, 1.147]], "P": [[1.555, 9.651, 10.226], [5.257, 6.858, 0.169], [8.626, 2.976, 9.768], [7.585, 5.617, 5.963], [6.008, 8.498, 3.774], [4.523, 1.894, 1.277]]}}, "run_times": ["melt and quench on the learned potential PET-MAD-S 1.6 (with VASP's single points, to correct its pressure), 6 runs (100 to 101 atoms): 6,275 to 7,086 s each on 4 vCPUs (AMD EPYC).", "r²SCAN+rVV10 relaxation in VASP, 6 runs (100 to 101 atoms): 210 to 401 s each on 16 vCPUs (AMD EPYC, Intel Xeon).", "r²SCAN response to a field in VASP, 4 runs (100 to 101 atoms): 543 to 1,427 s each on 16 vCPUs (AMD EPYC, Intel Xeon).", "r²SCAN+rVV10 force constants in VASP, 4 runs (100 to 101 atoms): 455 to 815 s each on 16 vCPUs (AMD EPYC).", "r²SCAN+rVV10 elastic constants in VASP, 6 runs (100 to 101 atoms): 555 to 1,708 s each on 16 vCPUs (AMD EPYC).", "HSE06 levels in VASP, 4 runs (100 to 101 atoms): 138 to 221 s each on 16 vCPUs (AMD EPYC, Intel Xeon).", "r²SCAN optical spectrum in VASP, 4 runs (100 to 101 atoms): 437 to 660 s each on 16 vCPUs (AMD EPYC, Intel Xeon)."]}